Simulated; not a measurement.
{"formula": "TlCr4VS8", "space_group": "Cm", "property": "effective masses", "method": {"name": "r²SCAN without spin–orbit coupling or phonons, as the bare bands' conductivity masses, averaged over each edge's carriers at 300 K", "program": "The DFT code and BoltzTraP2 26.3.1"}, "notes": ["A carrier's mass is the harmonic mean over directions.", "The distance to the next band is the least at one k-point, among the states within 0.1 eV of the edge.", "Spin–orbit coupling on its heavy atoms can change the masses markedly.", "The moments are held in their order, which a real crystal may have lost at 300 K. Another order, even of nearly the same energy, can halve or double a heavy mass.", "Values are capped at 50 mₑ. A heavier mass is only rough, and the interpolation's noise can make it far too light.", "The remaining notes are on the crystal's structure and ground state.", "r²SCAN can choose the wrong magnetic order, or give one to a crystal that really has none."], "caution": "Some of these results are doubtful; see the notes after them.", "values": {"electron_mass_mₑ": 19, "electron_masses_by_direction_mₑ": {"along b": 12, "at 23° from [101]": 15, "at 16° from [10−1]": "over 50"}, "electron_density_of_states_mass_mₑ": 12, "effective_density_of_conduction_states_at_300_K_per_cm3": 1e+21, "distance_to_the_next_conduction_band_of_its_spin_eV": 0.29, "hole_mass_mₑ": 4.6, "hole_masses_by_direction_mₑ": {"along b": 1.7, "at 24° from [101]": 22, "at 16° from [10−1]": "over 50"}, "hole_density_of_states_mass_mₑ": 6.8, "effective_density_of_valence_states_at_300_K_per_cm3": 4.4e+20, "distance_to_the_next_valence_band_of_its_spin_eV": 0.23}, "structure": {"cell": {"a": 17.938, "b": 3.469, "c": 8.654, "beta": 105.01}, "sites": [["Tl", "2a", 0, 0, 0], ["Cr", "2a", 0.1514, 0, 0.4698], ["Cr", "2a", 0.1953, 0, 0.8223], ["Cr", "2a", 0.4889, 0, 0.4894], ["Cr", "2a", 0.7866, 0, 0.1574], ["V", "2a", 0.8394, 0, 0.5196], ["S", "2a", 0.0662, 0, 0.6383], ["S", "2a", 0.2548, 0, 0.3361], ["S", "2a", 0.3189, 0, 0.0013], ["S", "2a", 0.4101, 0, 0.6756], ["S", "2a", 0.5775, 0, 0.3213], ["S", "2a", 0.6619, 0, 0.9772], ["S", "2a", 0.7309, 0, 0.6461], ["S", "2a", 0.9166, 0, 0.3308]], "relaxed_in": "r²SCAN", "starting_structure": "a calculated one from the Materials Project"}, "ground_state": {"method": "r²SCAN", "program": "dft", "energy_above_hull_meV_per_atom": 3, "magnetic_order": "antiferromagnetic"}, "notes_on_the_results": {"notes": ["Electrons: 11.6 mₑ along b, 14.8 at 23° from [101] and 930 at 16° from [10−1], with a harmonic mean of 19.4. Their density-of-states mass, with all bands and valleys, is 11.7 mₑ. At the edge's own wavevector, the next band of its spin lies 0.58 eV higher. Among the states within 0.1 eV of the edge, that vertical distance falls to about 0.29 eV.", "Holes: 1.69 mₑ along b, 22.0 at 24° from [101] and 120 at 16° from [10−1], with a harmonic mean of 4.65. Their density-of-states mass, with all bands and valleys, is 6.79 mₑ. At the edge's own wavevector, the next band of its spin lies 0.40 eV lower. Among the states within 0.1 eV of the edge, that vertical distance falls to about 0.23 eV.", "The gap of these bands, 0.67 eV, is well under HSE06's, 2.02, but HSE06 can overstate the gaps of such compounds, so either may be the nearer.", "The magnetic cell is twice as large as the crystal's primitive cell. That folds the bands, so the next band can be the same one, brought from another wavevector.", "The remaining notes are on the crystal's structure and ground state.", "Without a U, the gap in r²SCAN of a compound with moments on an open d shell can be several times too narrow."], "on_the_method": {"known_error": "We have no test on magnets or on bands as narrow as its electrons' and holes', whose masses depend strongly on the functional, and whose real carriers often hop as small polarons."}}, "run_times": {"this_property": ["r²SCAN single point with band energies, 6 runs (28 atoms, 96 k-points, spin-polarised): from 42 s (bands at 34 k-points) to 9.8 min (bands at 320 k-points) on 16 vCPUs, summing to 24 min.", "BoltzTraP2, band interpolation and Boltzmann transport (28 atoms, 14 bands, 203 irreducible k-points): 5 s on 4 vCPUs (AMD EPYC).", "Together these used 6.4 vCPU-hours."]}}